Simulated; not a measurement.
{"formula": "SnGeO4", "space_group": "Cmmm", "property": "surface energy and band edges", "of": {"face": "(1 0 0)", "termination": "O, with SnGeO2 at 1.34 Å beneath it as cut"}, "method": {"name": "r²SCAN on a slab, with HSE06 for the band edges that are marked so", "program": "dft", "known_error": "In our tests on ten faces, ionisation energies were on average 0.4 eV off in HSE06 and 0.8 in r²SCAN, and up to 1.1 and 1.7 too low (MgO), and seven faces' affinities 0.3 and 0.4 eV off on average, and up to 0.9 and 1.2; the surface energy is untested."}, "notes": ["The band edges are the crystal's own, and leave out the face's states in the gap.", "The cut breaks 10.0 Ge–O (1.87 Å) bonds per nm², for the two new faces together.", "The slab is bare and stoichiometric. A learned potential (PET-OMat) chose its cut and starting positions, from which r²SCAN relaxed it, with its middle held. A reconstruction may have been missed.", "The values leave out spin–orbit coupling.", "The remaining notes are on the crystal's structure and ground state.", "The gap of an oxide of Zn, Cd, In or tetravalent Sn in r²SCAN is often half the real one."], "structure": {"cell": {"a": 6.428, "b": 6.544, "c": 3.043}, "sites": [["Sn", "2a", 0, 0, 0], ["Ge", "2c", 0.5, 0, 0.5], ["O", "4h", 0.2085, 0, 0.5], ["O", "4i", 0, 0.3166, 0]], "relaxed_in": "r²SCAN", "starting_structure": "a calculated one from the Open Quantum Materials Database", "slab": {"atoms": 42, "thickness_A": 22.5, "surface_cell": {"a": 3.04, "b": 6.54, "gamma": 90.0}}}, "values": {"surface_energy_J_per_m2": 1.34, "ionisation_energy_eV": 8.65, "electron_affinity_eV": 6.82, "ionisation_energy_hse06_eV": 9.6, "electron_affinity_hse06_eV": 6.63, "gap_at_face_eV": 1.41, "filled_surface_states_above_valence_top_eV": 0.42, "tensile_surface_stress_averaged_over_directions_N_per_m": 1.2, "outer_atoms_move_out_from_slab_middle_A": {"O": 0.06}}, "ground_state": {"method": "r²SCAN", "program": "dft", "energy_above_hull_meV_per_atom": 51, "magnetic_order": "none"}, "run_times": {"this_property": ["The learned potential PET-OMat, first guess at the structure, which DFT may not use (6 atoms): 9 s on 4 vCPUs (AMD EPYC).", "The learned potential PET-OMat, screening and relaxations of candidate slabs, 3 runs (at most 128 atoms): from 45 s (1 face) to 5.5 min (13 faces) on 16 vCPUs (AMD EPYC), summing to 7.0 min.", "r²SCAN single point, 5 runs (cell with vacuum): from 29 s (42 atoms, 28 k-points) to 73 s (60 atoms, 21 k-points) on 16 vCPUs, summing to 3.7 min.", "r²SCAN single point, 8 runs: from 6 s (6 atoms, 224 k-points) to 56 s (30 atoms, 28 k-points, cell with vacuum) on 4 vCPUs, summing to 3.6 min.", "r²SCAN relaxation in a fixed cell, 6 runs (cell with vacuum): from 34 s (30 atoms, 18 k-points, 3 steps) to 5.0 min (60 atoms, 12 k-points, 6 steps) on 16 vCPUs (AMD EPYC), summing to 9.9 min.", "r²SCAN single point with band energies, 3 runs (cell with vacuum): from 59 s (42 atoms, 28 k-points, bands at 28 k-points) to 3.9 min (60 atoms, 21 k-points, bands at 23 k-points) on 16 vCPUs (AMD EPYC), summing to 6.0 min.", "r²SCAN single point with band energies (6 atoms, 128 k-points, bands at 1 k-point): 2 s on 4 vCPUs (AMD EPYC).", "HSE06 single point, 4 runs: from 11 s (6 atoms, 128 k-points) to 4.1 min (36 atoms, 8 k-points, cell with vacuum) on 16 vCPUs, summing to 7.7 min.", "Together these used 9.4 vCPU-hours.", "These runs were for 3 cuts of its faces together."]}}